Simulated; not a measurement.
{"formula": "BiF5", "space_group": "I4/m", "property": "Bader charges", "method": {"name": "r²SCAN+rVV10, with Bader's analysis of the density", "program": "our DFT code", "known_error": "In our tests on over 100 crystals, our DFT code's and VASP's mean charges of an element differed by 0.01 e in the median, and by about 0.3 e at most, in perchlorates, where our DFT code's match a calculation with all the electrons."}, "notes": ["Sites are numbered by element in the order of the structure's list, and are given only where an element's atoms differ by 0.05 e or more.", "A Bader charge is not an oxidation state: in a salt it's usually smaller, and in an alloy it also counts how the atoms share the space.", "Our own script averages the atoms' charges, and gives any maximum of the density on a bond between two like atoms of a non-metal or metalloid to those atoms.", "The values leave out spin–orbit coupling.", "The remaining notes are on the crystal's structure and ground state.", "The gap of a halide in r²SCAN+rVV10 is typically 25 to 35% too narrow, by our tests."], "caution": "The crystal's structure or ground state is in some doubt; see the notes after the results.", "structure": {"cell": {"a": 6.29, "c": 4.26}, "sites": [["Bi", "2a", 0, 0, 0], ["F", "2b", 0, 0, 0.5], ["F", "8h", 0.1019, 0.2954, 0]], "relaxed_in": "r²SCAN+rVV10", "starting_structure": "a measured one from the Crystallography Open Database"}, "values": {"mean_charges_e": {"Bi": 3.01, "F": -0.6}, "charges_of_unlike_sites_e": {"F1": -0.69, "F2": -0.58}, "mean_basin_volumes_Å3": {"Bi": 11.7, "F": 14.5}}, "ground_state": {"method": "r²SCAN+rVV10", "program": "our DFT code", "energy_above_hull_meV_per_atom": 0, "magnetic_order": "none"}, "notes_on_the_results": {"notes": ["The remaining notes are on the crystal's structure and ground state.", "Its volume ends 8% smaller than in the measured structure from which it began. The calculation leaves out thermal and zero-point expansion.", "Learned potentials relaxed some other structures of this formula and put them higher, and DFT didn't calculate them, so one may still be lower."]}, "run_times": {"this_property": ["Our DFT code, r²SCAN+rVV10 single point with Bader charges (6 atoms, 500 k-points): 16 s on 4 vCPUs (Intel Xeon)."]}}